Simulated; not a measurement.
{"formula": "MnGeO4", "space_group": "I4_1md", "property": "refractive index and optical absorption", "method": {"name": "r²SCAN+U by independent particles, moved to HSE06's gap, without excitons, local fields, phonons or spin–orbit coupling", "program": "dft", "known_error": "We have no test on magnets, and in our tests on 54 other crystals with direct gaps over 1.2 eV, it missed the refractive index measured below the gap by 3% on average."}, "notes": ["In a magnet one shift for all transitions is crude, and those within an ion's own shell, which colour many such crystals, are missing. Its magnetic order, with its orbitals, has less symmetry than the given structure, and so adds to any difference between polarisations. Domains, or warmth, would average that part out.", "The onsets share the error of HSE06's gap. In our tests on 44 magnetic insulators of 3d metals, HSE06 missed the measured gap, mostly an edge of absorption, by 0.7 eV on average, and was usually too wide.", "The remaining notes are on the crystal's structure and ground state.", "In our tests on oxides, the gap in r²SCAN with a U missed measured ones by 0.5 eV on average, and was about as often too wide as too narrow.", "r²SCAN+U can choose the wrong magnetic order, or give one to a crystal that really has none."], "caution": "Some of these results are doubtful; see the notes after them.", "values": {"refractive_index_at_long_wavelengths": 2.38, "electronic_permittivity": 5.67, "refractive_index_at_589_nm": 2.51, "refractive_index_at_589_nm_by_polarisation": {"across c": 2.46, "along c": 2.62}, "birefringence_at_long_wavelengths": 0.16, "birefringence_at_589_nm": 0.169, "abbe_number": null, "onset_of_direct_absorption_at_1_per_μm_eV": 3.23, "onset_above_band_gap_eV": 0.68, "onset_of_direct_absorption_at_10_per_μm_eV": 3.52, "direct_absorption_at_589_nm_per_μm": 0, "efficiency_of_an_ideal_solar_cell_0.5_μm_thick_by_direct_absorption_percent": 2.6}, "structure": {"cell": {"a": 6.217, "c": 5.774}, "sites": [["Mn", "4a", 0, 0, 0], ["Ge", "4a", 0, 0, 0.4986], ["O", "8b", 0, 0.3058, 0.5012], ["O", "8b", 0, 0.3062, 0.9983]], "relaxed_in": "r²SCAN+U (U = 1.7 eV on Mn)", "starting_structure": "a calculated one from the Alexandria database"}, "ground_state": {"method": "r²SCAN+U", "program": "dft", "energy_above_hull_meV_per_atom": 1, "magnetic_order": "antiferromagnetic"}, "notes_on_the_results": {"notes": ["Every transition is moved up by 1.18 eV, which makes the least direct gap 2.72 eV, as in HSE06. The band gap in HSE06 is 2.55 eV, and without phonons nothing is absorbed between the two.", "The transition across r²SCAN+U's least direct gap is forbidden or nearly so: its Kane energy 2|p|²/m is under 0.01 eV. The first transition at that point whose mean Kane energy is 1 eV or more lies 2.36 eV higher.", "Direct absorption that is under 1 per μm, but can still matter in a thick piece, begins at the least direct gap of 2.72 eV.", "Some polarisation reaches 1 per μm at 3.06 eV, and at 3.39 eV all of them do, a spread of 0.34 eV. By axis, it is first reached at 3.12 eV across c and 3.37 eV along c.", "Up to 10 eV, the mean ε₂, smoothed, has a peak of 8.3 at 5.3 eV.", "The mean index rises by 0.1160 from 656 to 486 nm, for an Abbe number of 13.0, which doesn't count, since the crystal absorbs at or near those wavelengths.", "Sunlight (AM1.5G) offers 5.7 mA/cm² above the band gap of 2.55 eV, of which a film 500 nm thick on a mirror, with no reflection at its front, absorbs 1.3 by direct transitions. With only the radiative loss of a perfect absorber with that gap, a film's efficiency would be 2.6%.", "The order of its spins splits polarisations that the given structure makes alike, so the spread of the onsets is unsure, and the birefringence may owe something to that order."]}, "run_times": {"this_property": ["HSE06 single point with band energies (24 atoms, 32 k-points, bands at 1 k-point, spin-polarised): 94 s on 16 vCPUs (AMD EPYC).", "r²SCAN+U single point with independent-particle optics, 2 runs (24 atoms, 180 k-points, spin-polarised): 50 s (1 k-point for the optics, 52 empty bands) and 25 min (77 empty bands) on 16 vCPUs (AMD EPYC).", "Together these used 7.3 vCPU-hours."]}}